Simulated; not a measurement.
{"formula": "Ti3Au2Ga3", "space_group": "Immm", "property": "plasma frequency and Fermi velocity", "method": {"name": "r²SCAN", "program": "The DFT code and BoltzTraP2 26.3.1", "known_error": "In our tests on 28 metals, its plasma frequencies missed the measured ones by 13% in the median and were mostly too high, most of all in the magnets Fe and FeSn, at 1.7 and 2.6 times the measured."}, "notes": ["BoltzTraP2 interpolated the bands from 5625 irreducible k-points. The sums over the Fermi surface are at 300 K, without spin–orbit coupling. The plasma frequency is Drude's, unscreened. All electrons are taken to have one mean free path λ, which isn't calculated. Correlations that make electrons heavier are left out."], "values": {"plasma_frequency_eV": 2.95, "rms_fermi_velocity_1e5_m_per_s": 2.99, "resistivity_times_mean_free_path_1e-16_ohm_m2": 18.6, "lowest_plasma_frequency_eV": 2.42, "highest_plasma_frequency_eV": 3.51, "resistivity_times_mean_free_path_along_best_axis_1e-16_ohm_m2": 14.9, "resistivity_times_mean_free_path_along_worst_axis_1e-16_ohm_m2": 25.6}, "structure": {"cell": {"a": 3.739, "b": 4.166, "c": 16.623}, "sites": [["Ti", "2a", 0, 0, 0], ["Ti", "4j", 0.5, 0, 0.1273], ["Au", "4i", 0, 0, 0.2666], ["Ga", "2c", 0.5, 0.5, 0], ["Ga", "4j", 0.5, 0, 0.385]], "relaxed_in": "r²SCAN", "starting_structure": "a calculated one from the Alexandria database"}, "ground_state": {"method": "r²SCAN", "program": "dft", "energy_above_hull_meV_per_atom": 79, "magnetic_order": "none"}, "notes_on_the_results": {"notes": ["The plasma frequency is 3.51 eV along a, 2.80 along c and 2.42 along b, with a root mean square of 2.95. On their own k-mesh, these sums have 0.60 states per eV and atom at the Fermi level.", "The resistivity times λ is 14.9 × 10⁻¹⁶ Ω m² along a, 18.2 along c and 25.6 along b, with a harmonic mean of 18.6."]}, "run_times": {"this_property": ["r²SCAN single point with band energies (8 atoms, 392 k-points, bands at 120 k-points): 19 s on 4 vCPUs (AMD EPYC).", "r²SCAN single point with band energies, 10 runs (8 atoms, 392 k-points): from 12 s (bands at 320 k-points) to 33 s (bands at 1,875 k-points) on 16 vCPUs (AMD EPYC), summing to 3.4 min.", "BoltzTraP2, band interpolation and Boltzmann transport, 4 runs (8 atoms, 6 bands): from 4 s (282 irreducible k-points) to 24 s (1,903 irreducible k-points) on 4 vCPUs (AMD EPYC), summing to 38 s.", "BoltzTraP2, band interpolation and Boltzmann transport (8 atoms, 6 bands, 5,625 irreducible k-points): 1.7 min on 32 vCPUs (AMD EPYC).", "Together these used 1.9 vCPU-hours."]}}